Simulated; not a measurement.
{"formula": "C12H6O4S4", "space_group": "P2_1/c", "property": "effective masses", "method": {"name": "r²SCAN+rVV10 without spin–orbit coupling or phonons, as the bare bands' conductivity masses, averaged over each edge's carriers at 300 K", "program": "The DFT code and BoltzTraP2 26.3.1", "known_error": "We have no test on crystals of molecules, whose masses depend strongly on the functional, and whose real carriers often hop as small polarons."}, "notes": ["A carrier's mass is the harmonic mean over directions.", "The distance to the next band is the least at one k-point, among the states within 0.1 eV of the edge.", "Values are capped at 50 mₑ. A heavier mass is only rough, and the interpolation's noise can make it far too light.", "Coordinates of k are in the reciprocal axes of the conventional cell."], "caution": "The crystal's structure or ground state is in some doubt; see the notes after the results.", "structure": {"cell": {"a": 6.516, "b": 16.136, "c": 6.079, "beta": 103.06}, "sites": [["C", "4e", 0.0443, 0.0277, 0.0875], ["C", "4e", 0.0827, 0.1306, 0.4178], ["C", "4e", 0.1045, 0.177, 0.6167], ["C", "4e", 0.2485, 0.0441, 0.1892], ["C", "4e", 0.2687, 0.1013, 0.3741], ["C", "4e", 0.3142, 0.1828, 0.7235], ["H", "4e", 0.0228, 0.7041, 0.8202], ["H", "4e", 0.3827, 0.2136, 0.8806], ["H", "4e", 0.3828, 0.0157, 0.1427], ["O", "4e", 0.2247, 0.6549, 0.4446], ["O", "4e", 0.2644, 0.5392, 0.1917], ["S", "4e", 0.1269, 0.5912, 0.2879], ["S", "4e", 0.4774, 0.1325, 0.5816]], "relaxed_in": "r²SCAN+rVV10", "starting_structure": "a measured one from the Crystallography Open Database"}, "values": {"electron_mass_mₑ": 2.0, "electron_masses_by_direction_mₑ": {"at 12° from [101]": 0.84, "at 8° from [10−1]": 3.8, "along b": "over 50"}, "electron_density_of_states_mass_mₑ": 4.3, "effective_density_of_conduction_states_at_300_K_per_cm3": 2.2e+20, "conduction_bottom_at": "zone-boundary point k = (0.5, 0.5, −0.5)", "distance_to_the_next_conduction_band_eV": 0.0, "hole_mass_mₑ": 1.3, "hole_masses_by_direction_mₑ": {"along b": 0.81, "at 6° from the normal to the ab plane": 1.1, "at 6° from a": 11}, "hole_density_of_states_mass_mₑ": 1.8, "effective_density_of_valence_states_at_300_K_per_cm3": 6.2e+19, "valence_top_at": "Γ", "distance_to_the_next_valence_band_eV": 0.14}, "ground_state": {"method": "r²SCAN+rVV10", "program": "dft", "energy_above_hull_meV_per_atom": 358, "magnetic_order": "none"}, "notes_on_the_results": {"notes": ["Electrons, whose edge lies at the zone-boundary point k = (0.5, 0.5, −0.5): 0.84 mₑ at 12° from [101], 3.75 at 8° from [10−1] and 75 along b, with a harmonic mean of 2.05. Their density-of-states mass, with all bands and valleys, is 4.31 mₑ. Two bands meet at the edge, to within 5 meV.", "The remaining notes are on the crystal's structure and ground state.", "In our tests on crystals of molecules, so narrow a gap in r²SCAN+rVV10 was typically 25 to 40% narrower than HSE06's, which may itself be too narrow."]}, "run_times": {"this_property": ["r²SCAN+rVV10 single point with band energies, 7 runs (52 atoms, 16 k-points): from 7 s (bands at 2 k-points) to 48 s (bands at 320 k-points) on 16 vCPUs (AMD EPYC), summing to 3.5 min.", "BoltzTraP2, band interpolation and Boltzmann transport (52 atoms, 4 bands, 585 irreducible k-points): 14 s on 4 vCPUs (AMD EPYC).", "Together these used 57 vCPU-minutes."]}}